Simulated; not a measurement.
{"formula": "Ba2Bi2Se5", "space_group": "Ima2", "property": "relaxed structure and formation energy", "method": {"name": "r²SCAN+rVV10", "program": "dft"}, "notes": ["The values with spin–orbit coupling rest on a further run, with no atom moved. All the others leave it out. In our tests on four compounds of Pb, formation energies lay 0.12 eV per atom below measured enthalpies on average without the coupling, and 0.03 below with it.", "The hull is built from a list of measured and predicted phases of these elements, in the same method. Most of those were relaxed by a learned potential and then loosely by DFT, which in a few left the potential's cell as it was.", "Without spin–orbit coupling, which lowers free atoms of Tl, Pb, Bi and Po, the cohesive energy is too high.", "A label such as Bi1 counts that element's sites, in the structure's order.", "The formation energy is relative to bcc Ba, rhombohedral Bi and trigonal Se.", "Our list of phases has no other structure of this formula, so none was compared.", "Its two gaps alone don't show whether spin–orbit coupling has inverted the bands.", "Without spin–orbit coupling, the gap in r²SCAN+rVV10 of a compound of Pb, Bi or Po can be far wider than the real one, as it is in PbTe and Bi₂Te₃.", "With spin–orbit coupling a gap in r²SCAN+rVV10 is usually too narrow, unless the bands are inverted, so it needn't be nearer the real one than the gap without."], "structure": {"cell": {"a": 19.391, "b": 8.002, "c": 8.027}, "sites": [["Ba", "8c", 0.1033, 0.0218, 0], ["Bi", "4a", 0, 0, 0.4725], ["Bi", "4b", 0.25, 0.538, 0.0653], ["Se", "4b", 0.25, 0.6537, 0.4416], ["Se", "8c", 0.0217, 0.7356, 0.2282], ["Se", "8c", 0.1444, 0.1016, 0.3911]], "relaxed_in": "r²SCAN+rVV10", "before_relaxation": {"source": "a calculated one from the Alexandria database", "space_group": "Ima2", "cell": {"a": 20.129, "b": 8.139, "c": 8.027}, "sites": [["Ba", "8c", 0.1015, 0.0315, 0], ["Bi", "4a", 0, 0, 0.474], ["Bi", "4b", 0.25, 0.5708, 0.0411], ["Se", "4b", 0.25, 0.6119, 0.4155], ["Se", "8c", 0.02, 0.7371, 0.2322], ["Se", "8c", 0.1418, 0.0898, 0.4005]]}}, "values": {"formation_energy_eV_per_atom": -1.22, "energy_above_hull_meV_per_atom": 121, "cohesive_energy_eV_per_atom": 3.78, "band_gap_eV": 0.95, "gap_is_direct": false, "least_direct_gap_eV": 1.01, "density_g_per_cm3": 5.8, "volume_Å3_per_atom": 34.6, "magnetic_order": "none", "formation_energy_with_spin_orbit_eV_per_atom": -1.168, "band_gap_with_spin_orbit_eV": 0.19, "least_direct_gap_with_spin_orbit_eV": 0.19, "dimensions_of_bonding": 3, "is_polar": true, "nearest_neighbours_Å": {"Bi–Se": 2.66, "Ba–Se": 3.21}, "neighbours": {"Ba": "7 Se at 3.21 to 3.68 Å", "Bi1": "6 Se (2 at 2.82, 2 at 2.91 and 2 at 2.99 Å) [BiSe₆ octahedron, angles 78 to 102°]", "Bi2": "4 Se (1 at 2.66, 2 at 2.72 and 1 at 3.16 Å) [BiSe₄, with angles of 95, 98, 101 and 128°]", "Se1": "2 Bi at 2.66 and 3.16 Å and 2 Ba at 3.21 Å", "Se2": "2 Bi at 2.82 and 2.91 Å (163° apart) and 4 Ba at 3.33 to 3.68 Å", "Se3": "2 Bi at 2.72 and 2.99 Å and 2 Ba at 3.24 and 3.30 Å"}, "lowest_mixture_of_other_formulas": [{"formula": "BaBi2Se4", "space_group": "P-6", "share_of_atoms": 0.778, "formation_energy_eV_per_atom": -1.04, "structure_is_by_analogy": true}, {"formula": "BaSe", "space_group": "Fm-3m", "share_of_atoms": 0.222, "formation_energy_eV_per_atom": -2.395, "structure_is_from": "the Materials Project"}], "energy_above_that_mixture_meV_per_atom": 121}, "notes_on_the_results": {"notes": ["DFT reaches this structure both by itself and after a learned potential has taken the relaxation's first steps. No distortion of lower symmetry was looked for, except any that an order of spins or orbitals brings, so the crystal may be unstable against one.", "Through its 7 Se, Ba shares faces with 1 Ba and 2 Bi, edges with 2 Ba and 2 Bi, and corners with 7 Ba and 4 Bi. Through its 6 Se, Bi1 shares faces with 4 Ba, edges with 4 Ba, and corners with 6 Bi (Bi–Se–Bi 119 to 163°). Through its 4 Se, Bi2 shares corners with 8 Ba and 4 Bi (Bi–Se–Bi 119 to 129°).", "No moments survive from a start with parallel spins.", "The band gap is indirect, from Γ to the zone-boundary point k = (1, 0, 0). The least direct gap lies at Γ. Here k is in the reciprocal axes of the conventional cell."], "on_the_method": {"known_error": "On compounds with a large volume per atom in our tests, it missed measured formation enthalpies by 0.06 eV per atom and volumes by 1.7% on average. Its competing phases and elements may have used any of our builds. Put on one zero, their energies agreed within 0.13 meV per atom in nine of ten, but about one magnetic run in fifty ended in another state."}}, "run_times": {"relaxation_and_ground_state": ["The learned potential PET-MAD, first guess at the structure, which DFT may not use (18 atoms): 9 s on 4 vCPUs (AMD EPYC).", "r²SCAN+rVV10 single point, 3 runs (18 atoms): from 27 s (3×3×3 k-mesh) to 34 s (16 k-points, spin-polarised) on 4 vCPUs (Intel Xeon), summing to 92 s.", "r²SCAN+rVV10 single point, 2 runs (18 atoms, 64 k-points): 11 to 22 s each on 16 vCPUs.", "r²SCAN+rVV10 relaxation, 4 runs (18 atoms): from 12 s (16 k-points, 6 steps) to 64 s (64 k-points, 7 steps) on 16 vCPUs (Intel Xeon), summing to 2.5 min.", "r²SCAN+rVV10 single point with band energies, 2 runs (18 atoms, 36 k-points): 25 s (bands at 8 k-points) and 28 s (bands at 60 k-points) on 16 vCPUs.", "r²SCAN+rVV10+SOC single point with band energies, 2 runs (18 atoms, 3×3×3 k-mesh): 38 s (bands at 10 k-points) and 46 s (with a search for the band edges over many further k-points) on 16 vCPUs (Intel Xeon).", "Together these used 92 vCPU-minutes."]}}